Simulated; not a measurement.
{"formula": "Tl2HgNpBr6", "space_group": "R3", "property": "magnetic ground state among collinear orders", "method": {"name": "r²SCAN+U (U = 1 eV on Np)", "program": "dft", "known_error": "Our tests don't give its error for the magnetic order of a compound of Np or Pu, and it can choose the wrong order, or give one to a crystal that really has none."}, "notes": ["The moments are spins alone, and a site's is that within a sphere whose radius is about 0.4 of its atom's shortest bond.", "A label such as Br1 counts that element's sites, in the structure's order.", "The values with spin–orbit coupling rest on a further run, with no atom moved and the spins started along c. All the others leave it out. A small change in an actinide's spin doesn't show that the coupling matters little.", "The moments on neptunium are the spins alone, without the orbital moment, which opposes the spin and is usually as large or larger. The real moments on neptunium, and their order, may be quite different, or they may vanish."], "caution": "Some of these results are doubtful; see the notes after them.", "values": {"magnetic_order": "ferromagnetic", "kind_of_order_is_decided_in_this_method": false, "net_moment_μB_per_formula_unit": 3.0, "magnetisation_T": 0.082, "site_moments_μB": {"Np": 3.0, "Br1": -0.03}, "with_spin_orbit": {"sizes_of_spin_moments_μB": {"Np": 2.84}, "net_spin_moment_μB_per_formula_unit": 2.88}, "without_it_on_the_same_k_points": {"sizes_of_spin_moments_μB": {"Np": 3.0}, "net_spin_moment_μB_per_formula_unit": 3.0}, "list_of_orders": [{"order": "spins opposed in 2/3 of the Np–Np pairs at 7.97 Å and 1/3 at 9.01 Å", "energy_meV_per_magnetic_atom": -0.4}, {"order": "spins opposed in 2/3 of the Np–Np pairs at 7.97 Å and 2/3 at 9.01 Å", "energy_meV_per_magnetic_atom": -0.3}, {"order": "spins opposed in none of the Np–Np pairs at 7.97 Å and all at 9.01 Å", "energy_meV_per_magnetic_atom": -0.3}, {"order": "parallel spins", "energy_meV_per_magnetic_atom": 0}]}, "structure": {"cell": {"a": 7.972, "c": 23.246}, "sites": [["Tl", "3a", 0, 0, 0], ["Tl", "3a", 0, 0, 0.4694], ["Hg", "3a", 0, 0, 0.1515], ["Np", "3a", 0, 0, 0.6482], ["Br", "9b", 0.0542, 0.7498, 0.5775], ["Br", "9b", 0.0738, 0.3606, 0.3829]], "relaxed_in": "r²SCAN+U (U = 1 eV on Np)", "starting_structure": "a calculated one from the Alexandria database"}, "ground_state": {"method": "r²SCAN+U", "program": "dft", "energy_above_hull_meV_per_atom": 125}, "notes_on_the_results": {"notes": ["By their coarse meshes of k-points, the list's energies can be several meV off.", "The crystal's relaxation moved far from the starting structure.", "The magnetic order is undecided, since the lowest states are too close to rank with confidence. One of them has opposed spins and no net moment, and the values are for another. The spins lie 8.0 Å or more apart and hardly couple, so they would be paramagnetic at all but the lowest temperatures.", "This is the lowest state found from five collinear starts. The list's distances and energies, per Np, are from rougher runs with fewer k-points, on the structure relaxed from parallel spins. With the full k-points, and relaxed only where that promised a gain, the best other state lies within 0.1 meV per Np of it. The gap depends on the order: in r²SCAN+U and on the same k-points, another state, with opposed spins and no net moment, has a gap that is 0.05 eV wider. The list leaves out the state without moments, which lies at +2850.", "The electrons with a U may settle in several states, and this is the lowest that a search found in this cell."]}}